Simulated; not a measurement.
{"formula": "BaGdCuSe3", "space_group": "Cmcm", "property": "band gap", "method": {"name": "HSE06, without phonons or spin–orbit coupling", "program": "dft", "known_error": "In our tests on 80 compounds of Cu or Ag, HSE06 missed the measured gap by 0.35 eV on average, and was usually too narrow."}, "notes": ["Whether the gap is direct is judged in the zone of the magnetic cell, which is twice as large as the crystal's primitive cell and folds its bands.", "HSE06 with spin–orbit coupling isn't set up here for magnets.", "The remaining notes are on the crystal's structure and ground state.", "r²SCAN+rVV10 can choose the wrong magnetic order, or give one to a crystal that really has none."], "values": {"band_gap_eV": 1.79, "gap_type": "indirect", "least_direct_gap_eV": 2.07, "band_gap_with_spin_orbit_eV": null}, "measured": ["The measured optical gap is 1.96 eV, at an unstated temperature, by diffuse reflectance, taken here to be of the form with space group Cmcm (Mitchell and co-authors).", "A measured optical gap includes the effect of vibrations, which usually narrow it, by as much as 1 eV in the widest gaps. The exciton's binding lowers it too, and only some calculations include that. It can lie above a calculated one where the gap is indirect or forbidden, or where it is read from a Tauc plot, which depends on the kind of transition that is assumed.", "Measured: band gap 1.96 eV (diffuse reflectance)."], "structure": {"cell": {"a": 4.17, "b": 13.912, "c": 10.673}, "sites": [["Ba", "4c", 0, 0.2541, 0.25], ["Gd", "4a", 0, 0, 0], ["Cu", "4c", 0, 0.5328, 0.25], ["Se", "4c", 0, 0.9319, 0.25], ["Se", "8f", 0, 0.3641, 0.5638]], "relaxed_in": "r²SCAN+rVV10", "starting_structure": "a measured one from the Crystallography Open Database"}, "ground_state": {"method": "r²SCAN+rVV10", "program": "dft", "energy_above_hull_meV_per_atom": 0, "band_gap_eV": 1.24, "magnetic_order": "antiferromagnetic"}, "run_times": {"this_property": ["HSE06 single point with band energies (24 atoms, 12 k-points, bands at 4 k-points, spin-polarised): 85 s on 32 vCPUs (AMD EPYC)."]}}